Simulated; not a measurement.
{"formula": "Hf3Co2Cu", "space_group": "Cmmm", "property": "relaxed structure and formation energy", "method": {"name": "r²SCAN", "program": "dft", "known_error": "On magnetic metals in our tests, it missed measured formation enthalpies by 0.08 eV per atom and volumes by 2% on average. Its competing phases and elements may have used any of our builds. Put on one zero, their energies agreed within 0.13 meV per atom in nine of ten, but about one magnetic run in fifty ended in another state."}, "notes": ["A learned potential took the relaxation's first steps, and DFT finished it. No distortion of lower symmetry was looked for, except any that an order of spins or orbitals brings, so the crystal may be unstable against one.", "The values with spin–orbit coupling rest on a further run, with no atom moved and the spins started along c. All the others leave it out.", "The hull is built from a list of measured and predicted phases of these elements, in the same method. Most of those were relaxed by a learned potential and then loosely by DFT, which in a few left the potential's cell as it was.", "In our tests the cohesive energies of 22 transition metals missed by 0.4 eV per atom on average, and a compound carries its elements' errors in proportion.", "The states at the Fermi level are averaged over about 0.1 eV.", "A label such as Hf1 counts that element's sites, in the structure's order.", "The formation energy is relative to hcp Hf, ferromagnetic fcc Co (lower in r²SCAN than its usual form) and fcc Cu.", "Our list of phases has no other structure of this formula, so none was compared.", "r²SCAN puts the magnetic metals Cr, Fe and Co too low in energy beside many of their compounds, so one that has been made can seem unstable, most of all where that element is among its competing phases. In our tests, the formation energies of CoSb, Co₂P, Zr₂Co, HfCo₂, FeGe, FeSi and Cr₃Si lay about 0.1 to 0.2 eV per atom above measured ones, but those of Pt's alloys with Cr or Fe (CrPt₃, FePt, FePt₃ and Fe₃Pt) lay about as far below.", "r²SCAN can give a metal moments that are too large, or that the real one lacks, and can choose the wrong order."], "values": {"formation_energy_eV_per_atom": -0.296, "energy_above_hull_meV_per_atom": 38, "cohesive_energy_eV_per_atom": 5.7, "band_gap_eV": 0.0, "states_at_fermi_level_per_eV_per_atom": 0.48, "unenhanced_sommerfeld_coefficient_mJ_per_K2_per_mol_of_atoms": 1.12, "density_g_per_cm3": 12.25, "volume_Å3_per_atom": 16.2, "magnetic_order": "ferromagnetic", "kind_of_order_is_decided_in_this_method": true, "net_moment_μB_per_formula_unit": 1.28, "formation_energy_with_spin_orbit_eV_per_atom": -0.305, "band_gap_with_spin_orbit_eV": 0.0, "states_at_fermi_level_with_spin_orbit_per_eV_per_atom": 0.46, "dimensions_of_bonding": 3, "is_polar": false, "nearest_neighbours_Å": {"Hf–Co": 2.74, "Hf–Cu": 2.76}, "neighbours": {"Hf1": "4 Co at 2.75 Å, 4 Cu at 2.76 Å and 6 Hf (2 at 3.18 and 4 at 3.21 Å)", "Hf2": "6 Co (2 at 2.74 and 4 at 2.76 Å), 2 Cu at 2.78 Å and 6 Hf (2 at 3.16, 2 at 3.18 and 2 at 3.21 Å)", "Co": "8 Hf (2 at 2.74, 2 at 2.75 and 4 at 2.76 Å), 4 Co (2 at 3.18 and 2 at 3.20 Å) and 2 Cu at 3.19 Å", "Cu": "8 Hf (4 at 2.76 and 4 at 2.78 Å), 2 Cu at 3.18 Å and 4 Co at 3.19 Å"}, "lowest_mixture_of_other_formulas": [{"formula": "HfCo", "space_group": "Pm-3m", "share_of_atoms": 0.667, "formation_energy_eV_per_atom": -0.412, "structure_is_from": "the Materials Project"}, {"formula": "Hf7Cu10", "space_group": "Cmce", "share_of_atoms": 0.218, "formation_energy_eV_per_atom": -0.19, "structure_is_from": "the Materials Project"}, {"formula": "Hf2Cu", "space_group": "I4/mmm", "share_of_atoms": 0.115, "formation_energy_eV_per_atom": -0.153, "structure_is_from": "the Materials Project"}], "energy_above_that_mixture_meV_per_atom": 38}, "structure": {"cell": {"a": 4.525, "b": 13.524, "c": 3.177}, "sites": [["Hf", "2a", 0, 0, 0], ["Hf", "4i", 0, 0.3315, 0], ["Co", "4j", 0, 0.1663, 0.5], ["Cu", "2c", 0.5, 0, 0.5]], "relaxed_in": "r²SCAN", "before_relaxation": {"source": "a calculated one from the Alexandria database", "space_group": "Cmmm", "cell": {"a": 4.51, "b": 13.458, "c": 3.174}, "sites": [["Hf", "2a", 0, 0, 0], ["Hf", "4i", 0, 0.3301, 0], ["Co", "4j", 0, 0.168, 0.5], ["Cu", "2c", 0.5, 0, 0.5]]}}, "run_times": {"relaxation_and_ground_state": ["The learned potential PET-OMat, first guess at the structure, which DFT may not use (6 atoms): 7 s on 4 vCPUs (AMD EPYC).", "r²SCAN single point, 13 runs: from 6 s (6 atoms, 105 k-points, spin-polarised) to 77 s (6 atoms, 936 k-points, spin-polarised) on 4 vCPUs, summing to 7.4 min.", "r²SCAN single point, 8 runs (spin-polarised): from 8 s (12 atoms, 168 k-points, light settings) to 3.1 min (24 atoms, 288 k-points) on 16 vCPUs, summing to 5.8 min.", "r²SCAN relaxation, 7 runs (spin-polarised): from 15 s (6 atoms, 936 k-points, 4 steps) to 3.9 min (24 atoms, 96 k-points, 5 steps) on 16 vCPUs, summing to 8.0 min.", "r²SCAN single point with band energies (6 atoms, 1,152 k-points, bands at 359 k-points, spin-polarised): 22 s on 16 vCPUs (AMD EPYC).", "r²SCAN single point with density of states (6 atoms, 243 k-points, 1,944-point k-mesh for the density of states, spin-polarised): 10 s on 16 vCPUs (AMD EPYC).", "r²SCAN+SOC single point with density of states (6 atoms, 243 k-points, 1,944-point k-mesh for the density of states): 48 s on 16 vCPUs (Intel Xeon).", "Together these used 4.5 vCPU-hours."]}}